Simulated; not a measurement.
{"formula": "Rb2CuNiCl6", "space_group": "I4/mmm", "property": "magnetic ground state among collinear orders", "method": {"name": "r²SCAN+U (U = 2.4 eV on Ni)", "program": "dft", "known_error": "On oxides and halides with a U in our tests, it told rightly whether a magnet has a net moment or is an antiferromagnet in 158 of 184, missed measured ordered moments by 0.3 μB on average, and gave an order to 10 of 11 that really have none. Its competing phases and elements may have used any of our builds. Put on one zero, their energies agreed within 0.13 meV per atom in nine of ten, but about one magnetic run in fifty ended in another state."}, "notes": ["The moments are spins alone, and a site's is that within a sphere whose radius is about 0.4 of its atom's shortest bond.", "A label such as Cl2 counts that element's sites, in the structure's order.", "r²SCAN binds monovalent Cu in halides too weakly against divalent Cu and the metal, by 0.3 to 0.5 eV for each Cu atom in our tests against measurement. So it makes the real CuCl, CuBr and CuI unstable, and halides with less Cu too stable."], "caution": "Some of these results are doubtful; see the notes after them.", "values": {"magnetic_order": "antiferromagnetic", "kind_of_order_is_decided_in_this_method": false, "net_moment_μB_per_formula_unit": 0.0, "site_moments_μB": {"Cu": [0.5, -0.5], "Ni": [1.61, -1.61], "Cl2": [0.04, -0.04]}, "list_of_orders_from_another_structure_or_filling": [{"order": "parallel spins on Ni with Cu opposed", "energy_meV_per_magnetic_atom": 0}, {"order": "the ground state's order (spins opposed in half of the Ni–Ni pairs at 6.88 Å and all at 6.96 Å)", "energy_meV_per_magnetic_atom": 21}, {"order": "spins opposed in 3/4 of the Ni–Ni pairs at 6.88 Å and half at 6.96 Å", "energy_meV_per_magnetic_atom": 46}, {"order": "spins opposed in all of the Ni–Ni pairs at 6.88 Å and none at 6.96 Å", "energy_meV_per_magnetic_atom": 69}]}, "structure": {"cell": {"a": 6.794, "c": 10.353}, "sites": [["Rb", "4d", 0, 0.5, 0.25], ["Cu", "2a", 0, 0, 0], ["Ni", "2b", 0, 0, 0.5], ["Cl", "4e", 0, 0, 0.278], ["Cl", "8h", 0.2398, 0.2398, 0]], "relaxed_in": "r²SCAN+U (U = 2.4 eV on Ni)", "starting_structure": "a calculated one from the Alexandria database"}, "ground_state": {"method": "r²SCAN+U", "program": "dft", "energy_above_hull_meV_per_atom": 35}, "notes_on_the_results": {"notes": ["The lowest orders lie so close that the rougher and the final runs rank them differently, so the kind of order isn't decided.", "By their coarse meshes of k-points, the list's energies can be several meV off.", "The runs in the list of orders had another structure, spin state or filling of the orbitals than the ground state, so their energies don't measure the coupling of its spins.", "The crystal's relaxation moved far from the starting structure.", "Spins are opposed in all of the Cu–Ni pairs at 4.80 Å and in none at 5.18 Å. The spins form alternating (100) layers, 3.4 Å apart. The pairs that Cl bridges at over 140° are Cu–Cl–Ni at 4.80 Å (180°), all opposed; and Cu–Cl–Ni at 5.18 Å (180°), all parallel.", "This is the lowest state found from nine collinear starts. The list's distances and energies, per Cu or Ni atom, are from rougher runs with fewer k-points, on the structure to which parallel spins first relaxed. With the two compared states relaxed and with the full k-points, this state lies 1.4 meV per Cu or Ni atom below the state whose large Ni spins are parallel. The list leaves out further states, from +70 up. In the list, the states at 0 and +69 are metals.", "This order ends lower than in the list, after a relaxation that strains the crystal by up to 5.0% and shifts atoms by up to 0.19 Å.", "Parallel spins gain 60 meV per Cu or Ni atom by a distortion that changes the crystal's symmetry, to which an opposed order led, and the comparison allows for that.", "The crystal has moments on Cu, which has no U, and in our tests on such compounds the gap in r²SCAN+U was typically a third of HSE06's."]}}